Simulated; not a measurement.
{"formula": "Co4Pt5", "space_group": "I4/mmm", "property": "surface energy and work function", "of": {"face": "(1 0 0)", "terminations": ["half a plane of Co2Pt, with Co2Pt at 1.21 Å beneath it as cut", "half a plane of Co2Pt, with 3 Pt at 1.43 Å beneath it as cut"]}, "method": {"name": "r²SCAN on a slab", "program": "dft", "known_error": "In our r²SCAN tests on four faces of Fe and Ni, work functions were 0.25 to 1.0 eV too low, and Fe's mean surface energy matched measurement; other magnets' are untested."}, "notes": ["The slab was started in the crystal's magnetic order, and no other was tried at the face.", "The surface stress is rough: in our test on one face of a metal, it went from 0.8 to 1.9 N/m with the mesh and the thickness.", "The moments are sizes, for each element's outermost atoms, however deep those lie. Each is within a sphere whose radius is about 0.4 of its atom's shortest bond, so a change in that bond at the face changes the value by that alone.", "The cut leaves half of one plane on each side, and a face that ends in a whole plane can have very different values.", "The slab's two sides differ, so its energy and stress are their means, and any pair of numbers is in the order of the terminations.", "The slab is bare and stoichiometric. A learned potential (PET-OMat) chose its cut and starting positions, from which r²SCAN relaxed it, with its middle held. A reconstruction may have been missed, and no other thickness was tried.", "The values leave out spin–orbit coupling.", "The remaining notes are on the crystal's structure and ground state.", "r²SCAN puts the magnetic metals Cr, Fe and Co too low in energy beside many of their compounds, so one that has been made can seem unstable, most of all where that element is among its competing phases.", "r²SCAN can give a metal moments that are too large, or that the real one lacks, and can choose the wrong order."], "structure": {"cell": {"a": 8.137, "c": 3.7}, "sites": [["Co", "8h", 0.3247, 0.3247, 0], ["Pt", "2a", 0, 0, 0], ["Pt", "8i", 0.3235, 0, 0]], "relaxed_in": "r²SCAN", "starting_structure": "a calculated one from the Alexandria database", "slab": {"atoms": 54, "thickness_A": 12.2, "surface_cell": {"a": 7.4, "b": 8.14, "gamma": 90.0}}}, "values": {"mean_surface_energy_J_per_m2": 2.13, "work_function_eV": [4.57, 4.91], "mean_tensile_surface_stress_averaged_over_directions_N_per_m": 1.7, "outer_atoms_move_out_from_slab_middle_A": [{"Co": -0.19, "Pt": -0.03}, {"Co": -0.34, "Pt": -0.19}], "moment_within_spheres_of_topmost_atoms_μB": [{"Co": 2.22, "Pt": 0.33}, {"Co": 2.23, "Pt": 0.26}], "their_moment_within_spheres_in_the_crystal_μB": [{"Co": 2.19, "Pt": 0.36}, {"Co": 2.19, "Pt": 0.36}]}, "ground_state": {"method": "r²SCAN", "program": "dft", "energy_above_hull_meV_per_atom": 38, "magnetic_order": "ferromagnetic"}, "notes_on_the_results": {"notes": ["The cut breaks 36.5 Co–Pt (2.63 to 2.74 Å), 13.3 Pt–Pt (2.63 to 2.87 Å) and 10.0 Co–Co (2.53 to 2.85 Å) bonds per nm², for the two new faces together.", "Another cut of this face gives 2.11 J/m², as the mean of its two sides."]}, "run_times": {"this_property": ["The learned potential PET-OMat, first guess at the structure, which DFT may not use (9 atoms): 10 s on 4 vCPUs (AMD EPYC).", "The learned potential PET-OMat, screening and relaxations of candidate slabs, 3 runs (at most 96 atoms): from 28 s (1 face) to 3.7 min (12 faces) on 16 vCPUs, summing to 5.1 min.", "r²SCAN relaxation in a fixed cell, 4 runs (spin-polarised, cell with vacuum): from 2.0 min (18 atoms, 60 k-points, 4 steps) to 23 min (54 atoms, 25 k-points, 7 steps) on 16 vCPUs (Intel Xeon), summing to 35 min.", "r²SCAN single point, 8 runs (spin-polarised): from 70 s (9 atoms, 1,470 k-points) to 11 min (54 atoms, 56 k-points, cell with vacuum) on 16 vCPUs (Intel Xeon), summing to 33 min.", "Together these used 20 vCPU-hours.", "These runs were for 4 cuts of its faces together."]}}